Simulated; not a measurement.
{"formula": "ErFe6Sn6", "space_group": "Cmcm", "property": "electric field gradients and quadrupole couplings", "method": {"name": "r²SCAN", "program": "our DFT code", "known_error": "In our tests on 74 crystals, none a known magnet or with a U, 83 quadrupole couplings lay typically 10% from the measured ones, but small ones can be far off, and in four salts with nearly degenerate d orbitals Fe's Mössbauer splittings were mostly 1.6 to 3 times too large."}, "notes": ["The gradients are for atoms at rest. Vzz is the tensor's principal value of largest size. A site's number counts its element's sites in the structure's order.", "Spin–orbit coupling is left out, which can move the gradients at and beside Sn. In our tests it moved some heavy elements' by next to nothing, and Bi's in Bi₂Se₃ by over half.", "The gradients are those of the magnetic state, whose order, uneven filling of the orbitals or slight distortion can give a site a gradient or an asymmetry that the structure's symmetry forbids. Where it makes a site's atoms differ, the largest is given.", "In our tests on five metals of lanthanides with 4f in the core, each relaxed in both codes, our DFT code's and VASP's gradients at atoms other than the lanthanide and Pt differed by up to a quarter, and small ones and their asymmetries by more.", "The remaining notes are on the crystal's structure and ground state.", "Er is calculated as trivalent, with its 4f electrons held in the core, so their moment and levels are left out. Its PAW file is pslibrary's, regenerated with an added f projector that was set by agreement with VASP.", "r²SCAN puts the magnetic metals Cr, Fe and Co too low in energy beside many of their compounds, so one that has been made can seem unstable, most of all where that element is among its competing phases. r²SCAN puts grey tin, the reference for Sn, about 0.1 eV per atom too far below white tin, the metal (against the real difference in Mehl et al., arXiv:2010.07168). So a metal's formation energy can be about 0.1 eV too high for each Sn atom, as our fit to measured intermetallics also finds, with a wide scatter. That changes its energy above the hull only where elemental Sn is a competing phase.", "r²SCAN can give a metal moments that are too large, or that the real one lacks, and can choose the wrong order."], "caution": "Some of these results are doubtful; see the notes after them.", "structure": {"cell": {"a": 8.945, "b": 37.392, "c": 5.409}, "sites": [["Er", "4c", 0, 0.063, 0.25], ["Er", "4c", 0, 0.8103, 0.25], ["Fe", "8d", 0.25, 0.25, 0], ["Fe", "8e", 0.2467, 0, 0], ["Fe", "8g", 0.2472, 0.1876, 0.25], ["Fe", "8g", 0.2463, 0.9373, 0.25], ["Fe", "16h", 0.2467, 0.125, 0.001], ["Sn", "4c", 0, 0.1468, 0.25], ["Sn", "4c", 0, 0.2304, 0.25], ["Sn", "4c", 0, 0.3961, 0.25], ["Sn", "4c", 0, 0.4792, 0.25], ["Sn", "4c", 0, 0.6447, 0.25], ["Sn", "4c", 0, 0.7272, 0.25], ["Sn", "4c", 0, 0.895, 0.25], ["Sn", "4c", 0, 0.9791, 0.25], ["Sn", "8g", 0.1644, 0.3129, 0.25], ["Sn", "8g", 0.1647, 0.5623, 0.25]], "relaxed_in": "r²SCAN", "starting_structure": "a measured one from the Crystallography Open Database"}, "values": {"sites": {"Er1": {"Vzz_1e21_V_per_m2": null}, "Er2": {"Vzz_1e21_V_per_m2": null}, "Fe1": {"Vzz_1e21_V_per_m2": 3.27, "asymmetry": 0.32, "Vzz_axis": "along a"}, "Fe2": {"Vzz_1e21_V_per_m2": 3.26, "asymmetry": 0.7, "Vzz_axis": "along a"}, "Fe3": {"Vzz_1e21_V_per_m2": 3.5, "asymmetry": 0.72, "Vzz_axis": "along a"}, "Fe4": {"Vzz_1e21_V_per_m2": 3.24, "asymmetry": 0.73, "Vzz_axis": "along a"}, "Fe5": {"Vzz_1e21_V_per_m2": 3.32, "asymmetry": 0.7, "Vzz_axis": "along a"}, "Sn1": {"Vzz_1e21_V_per_m2": -13.4, "asymmetry": 0.2}, "Sn2": {"Vzz_1e21_V_per_m2": 17.4, "asymmetry": 0.82}, "Sn3": {"Vzz_1e21_V_per_m2": -20.9, "asymmetry": 0.0}, "Sn4": {"Vzz_1e21_V_per_m2": -20.8, "asymmetry": 0.0}, "Sn5": {"Vzz_1e21_V_per_m2": -21.5, "asymmetry": 0.15}, "Sn6": {"Vzz_1e21_V_per_m2": 19.8, "asymmetry": 0.99}, "Sn7": {"Vzz_1e21_V_per_m2": -13.8, "asymmetry": 0.11}, "Sn8": {"Vzz_1e21_V_per_m2": -13.6, "asymmetry": 0.02}, "Sn9": {"Vzz_1e21_V_per_m2": -4.23, "asymmetry": 0.11}, "Sn10": {"Vzz_1e21_V_per_m2": -4.15, "asymmetry": 0.07}}}, "ground_state": {"method": "r²SCAN", "program": "our DFT code", "energy_above_hull_meV_per_atom": 62, "magnetic_order_without_4f_moments": "antiferromagnetic"}, "notes_on_the_results": {"notes": ["In 10²¹ V/m², Vzz comes out as −1.6 (asymmetry 0.07) at Er1 and −2.22 (asymmetry 0.94) at Er2. That isn't given as a value, since the 4f electrons are frozen as a round shell, which leaves out their own gradient.", "By Löwdin's projections, Fe1's d orbitals hold 6.81 electrons, and dxy + dx²−y² − (dxz + dyz)/2 − dz² is +0.02, with z along the axis of Vzz; Fe3's d orbitals hold 6.80 electrons, and dxy + dx²−y² − (dxz + dyz)/2 − dz² is +0.03, with z along the axis of Vzz; Fe5's d orbitals hold 6.80 electrons, and dxy + dx²−y² − (dxz + dyz)/2 − dz² is +0.02, with z along the axis of Vzz. These counts move charge from anions to cations, so they compare only between sites with like neighbours, and to about 0.03 electron. A positive imbalance makes Vzz more positive, but uneven p orbitals, which aren't counted, often outweigh it.", "At Sn1, Sn2, Sn3, Sn4, Sn5, Sn6, Sn7, Sn8, Sn9 and Sn10, a coarser mesh of k-points may change the gradient by up to a quarter, or by 0.04 × 10²¹ V/m² where it is small.", "Where the asymmetry is near 1, Vzz's sign and axis say little."]}, "run_times": {"this_property": ["Our DFT code, r²SCAN single point with electric field gradients, 2 runs (104 atoms, spin-polarised): 8.2 min (32 k-points) and 33 min (56 k-points) on 32 vCPUs (Intel Xeon).", "Our DFT code, r²SCAN single point (104 atoms, 48 k-points, spin-polarised): 27 min on 32 vCPUs (Intel Xeon).", "Together these used 36 vCPU-hours."]}}